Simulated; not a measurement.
{"fragment": "Ir(CH2CCH2)", "formula": "IrC3H4", "covered_by": "Si*, 26 in the cell, or 16.5 a nm²", "face": "IrSi(011)", "about": "Part of a network of reactions for the thermal atomic layer deposition of IrSi on itself. The slab was cut from the crystal at rev-vdW-DF2's lattice (a = 5.556, b = 3.295, c = 6.265 Å), and is 7.4 Å thick, with its lowest 50% of atoms held and Si outermost. In rev-vdW-DF2 it had the lowest surface energy, by only 1 to 3%, of 38 endings of 9 low-index faces that aren't polar, each in its smallest cell, at chemical potentials midway between those of the film's equilibria with its two neighbouring solids. In rev-vdW-DF2's tests of this slab with Cl, CO and an adatom, a finer k-mesh than the energies' moved an energy of adsorption by up to 0.03 eV (1.6%), and more held layers by 0.07 eV (4.1%), where the percentages are of those energies' mean size.", "method": "Plane-wave PAW DFT in our DFT code. rev-vdW-DF2 made the structures and vibrations, from starts that learned potentials proposed, and r²SCAN+rVV10, optB88-vdW and RPBE are single points on those structures. optB88-vdW is close kin to rev-vdW-DF2, so their agreement shows little. RPBE has no dispersion, so it binds large fragments too weakly, to the slab and to each other. A star marks what is adsorbed. Energies are electronic, with no zero-point energy unless they say so. PET-MAD ran with D3 dispersion. The slab is Ir48Si48, with its lowest 48 atoms held, in a cell of 1.57 nm² by 27.5 Å, with a dipole correction. Its k-mesh is 2×2 shifted for structures and 2×2 shifted for energies, which are extrapolated from a Gaussian smearing of 0.2 eV. Each energy had a search for lower electronic states. rev-vdW-DF2's also tested for a magnet, and the other methods have spin only where it found one. In a bond or a structure the slab's atoms are marked (s) and the layer's (l), and z is from the slab's highest atom under the layer alone. Atoms count as bonded within 1.22 times the sum of their covalent radii plus 0.1 Å, and hollows of different stacking aren't told apart. Wavenumbers are with the slab held still, so by the reduced mass the stretch of a bond to one of its atoms is too low, by up to about half where that atom is much the lighter. The layer is held still too, so the stretch of a heavy atom's bond to one of its light atoms can be several times too low. The layer serves as the surface. Its atoms stay near their places in the lowest arrangement found in which all touch the slab, and none of the slab's moves by over about 1.8 Å. Each energy is taken against that layer alone. Whatever the equation names is added to the whole layer. Whether such a layer would form, or last at a process's temperature, isn't tested here.", "the_layer_alone_in_rev-vdW-DF2": {"copies_by_their_bonds": {"Si to 1 Si": 8, "Si to 1 Ir and 1 Si": 7, "Si to 2 Ir and 1 Si": 5, "Si to 1 Ir and 2 Si": 4, "Si to 2 Ir": 1, "no bond to the slab": 1}, "contacts_of_bonding_length_between_copies": {"Si–Si": 40}}, "known_errors": ["Against 9 binding energies of H, O and small molecules on Ru, Rh and Ir, derived from measurements, the mean absolute error was 0.33 eV (29% of the mean size) in rev-vdW-DF2, 0.49 (43%) in r²SCAN+rVV10, 0.33 (29%) in optB88-vdW and 0.29 (25%) in RPBE. In rev-vdW-DF2, all of them were too strong. RPBE's error is mostly that of NH₃ and two alkanes, which it binds too weakly or not at all. In rev-vdW-DF2, 7 differences between them of over 0.2 eV (0.61 on average) were 25% off, and 100% had the right sign. So rev-vdW-DF2 missed our pass mark (0.2 eV and 25%, with differences under 50% off and 85% right in sign). Trends between faces are barely tested. No measured case had a halogen, a precursor or a large ligand, or was on Mo or a compound.", "In all 26 whole reactions that were checked against tabulated enthalpies (of metal halides, carbonyls and RuO₄), all four methods put the way from the gaseous precursor to the film too far uphill, by a mean 1.6 to 1.9 eV a molecule (47% to 57% of the mean size). Their spread doesn't show this error, and how it's shared among the steps is unknown.", "That check is of clean faces. Among spectators only two values were checked, water's binding among O on Ru and CO's barrier to burning among O on Rh (with 0.44 of a layer, against the measured 0.5), and the mean absolute error was 0.18 eV (20% of the mean size) in rev-vdW-DF2, 0.33 (37%) in r²SCAN+rVV10, 0.18 (21%) in optB88-vdW and 0.27 (30%) in RPBE. These are too few for a pass.", "A lower arrangement may exist. A fragment that is no step's reactant has seldom had such a start.", "Of 161 random states and tops on covered faces, a search twice as long from another seed found one lower by over 0.1 eV for 29 (18%), by 1.12 eV at most, and only a higher one for 25. It found one for 1 of the 2 that had none.", "In 14 random cases with no spin in the narrower cells, VASP's r²SCAN+rVV10 gave the saddles' heights over their two ends within 0.008 eV of this program's on average (1.0% of their mean size), and 0.04 eV at worst."], "search": "The learned potential PET-MAD relaxed 112 starts, and then 64 changes to the lowest. Another learned potential relaxed the lowest again, with more starts. DFT relaxed 3 of the proposed structures.", "reaction": "Ir(solid) + 3 CH4(g) → Ir(CH2CCH2)* + 4 H2(g)", "its_energy_eV": {"covered": {"rev-vdW-DF2": 2.34, "r²SCAN+rVV10": 2.58, "optB88-vdW": 2.31, "RPBE": 3.07, "range": "0.76 eV, 30% of their mean size (0.27 eV without RPBE)", "signs": "agree"}, "clean": {"rev-vdW-DF2": 3.43, "r²SCAN+rVV10": 3.68, "optB88-vdW": 3.44, "RPBE": 4.36}}, "rise_from_the_clean_face_eV": {"rev-vdW-DF2": -1.09, "r²SCAN+rVV10": -1.1, "optB88-vdW": -1.13, "RPBE": -1.29, "range": "0.20 eV, 17% of their mean size (0.04 eV without RPBE)", "signs": "agree"}, "in_rev-vdW-DF2": {"bonded": "Ir to 5 Si; C to 1 Si", "bonded_on_the_clean_face": "Ir to 4 Ir and 2 Si; C to 1 Si; C to 1 Ir", "bonds_to_the_slab_Å": {"Ir1–Si(l)": [2.32, 2.38, 2.42, 2.5, 2.59], "C5–Si(l)": [1.89]}, "own_bonds_Å": {"Ir1–C2": 2.37, "C2–H3": 1.09, "C2–H4": 1.09, "Ir1–C5": 2.17, "C2–C5": 1.42, "Ir1–C6": 2.26, "C5–C6": 1.44, "C6–H7": 1.09, "C6–H8": 1.09}, "bader_charge_e": -1.82, "bader_charges_e": {"Ir1": -1.02, "C2": -0.12, "H3": 0.04, "H4": 0.04, "C5": -0.71, "C6": -0.13, "H7": 0.05, "H8": 0.03}, "work_function_eV": {"the_layer_alone": 4.77, "with_it": 4.42}, "structure_Å": "Ir1 0.00 0.00 2.77; C2 -0.29 1.08 4.86; H3 0.54 0.86 5.53; H4 -0.58 2.13 4.77; C5 -1.23 0.05 4.57; C6 -0.69 -1.28 4.50; H7 0.16 -1.53 5.14; H8 -1.34 -2.12 4.24; Si(l) 2.00 0.99 1.45; Si(l) -2.46 0.28 3.15; Si(l) -0.93 -1.13 0.97; Si(l) 2.03 -1.28 2.48; Si(l) -0.34 2.00 1.53"}, "doubts": ["Some of these results are doubtful; see the notes after them."], "notes_on_the_results": {"doubts": ["Ir(CH2CCH2)* moves an atom of the slab or the layer by 1.08 Å, so it doesn't simply lie on the face as that was cut."]}, "run_times": ["a search for a fragment's layers with the learned potential PET-MAD (132 atoms): 5,184 s on 16 vCPUs (AMD EPYC).", "anneals by molecular dynamics, and relaxations with a learned potential, and not DFT (122 atoms): 131 s on one shared H100.", "relaxations with a learned potential, and not DFT, 2 runs (122 to 130 atoms): 2 to 30 s each on one shared H100.", "rev-vdW-DF2 relaxation of a slab in our DFT code, 8 runs (122 to 130 atoms): 111 to 789 s each on 16 vCPUs (AMD EPYC, Intel Xeon).", "rev-vdW-DF2 single point on a slab in our DFT code, with a search for lower electronic states, 4 runs (122 to 130 atoms): 140 to 731 s each on 16 vCPUs (AMD EPYC, Intel Xeon).", "a search for a fragment's poses with the learned potential PET-MAD (130 atoms): 1,456 s on 16 vCPUs (AMD EPYC).", "r²SCAN+rVV10 single point on a slab in our DFT code, with a search for lower electronic states, 2 runs (122 to 130 atoms): 224 to 313 s each on 16 vCPUs (AMD EPYC, Intel Xeon).", "optB88-vdW single point on a slab in our DFT code, with a search for lower electronic states, 2 runs (122 to 130 atoms): 60 to 85 s each on 16 vCPUs (AMD EPYC, Intel Xeon).", "RPBE single point on a slab in our DFT code, with a search for lower electronic states, 2 runs (122 to 130 atoms): 49 to 109 s each on 16 vCPUs (Intel Xeon).", "rev-vdW-DF2 force constants of an adsorbate by finite differences in our DFT code, 2 runs (130 atoms): 1,384 to 1,854 s each on 16 vCPUs (Intel Xeon)."]}